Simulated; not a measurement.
{"formula": "PrBr3", "space_group": "P6_3/m", "property": "relaxed structure and formation energy", "method": {"name": "r²SCAN+rVV10", "program": "our DFT code", "known_error": "On compounds with a large volume per atom in our tests, it missed measured formation enthalpies by 0.06 eV per atom and volumes by 1.7% on average. Its competing phases and elements may have used any of our builds. Put on one zero, their energies agreed within 0.13 meV per atom in nine of ten, but about one magnetic run in fifty ended in another state."}, "notes": ["A learned potential took the relaxation's first steps, and DFT finished it. No distortion of lower symmetry was looked for, except any that an order of spins or orbitals brings, so the crystal may be unstable against one.", "The hull is built from a list of measured and predicted phases of these elements, in the same method. Most of those were relaxed by a learned potential and then loosely by DFT, which in a few left the potential's cell as it was.", "The formation energy is relative to double hcp Pr and solid Br₂.", "Pr is calculated as trivalent, with its 4f electrons held in the core, so their moment and levels are left out. Its PAW file is pslibrary's, regenerated with an added f projector that was set by agreement with VASP.", "Holding 4f in the core leaves false steps in formation energy from one lanthanide to the next. The energy above the hull mostly cancels these steps. A frozen 4f shell overstates the lanthanides' contraction. In our r²SCAN tests against measured cells, insulators' volumes were typically 2% too large with Pr or Nd and 1 to 2% too small with Dy to Tm, against 0.5% too large with Y, La or Lu.", "The gap in r²SCAN+rVV10 is usually too narrow, but the 4f levels that are left out, above all Pr's and Tb's, can really lie inside a wide gap, and make the real one narrower still."], "structure": {"cell": {"a": 7.938, "c": 4.435}, "sites": [["Pr", "2c", "1/3", "2/3", 0.25], ["Br", "6h", 0.3842, 0.0859, 0.25]], "relaxed_in": "r²SCAN+rVV10", "before_relaxation": {"source": "a measured one from the Crystallography Open Database", "space_group": "P6_3/m", "cell": {"a": 7.886, "c": 4.395}, "sites": [["Pr", "2c", "1/3", "2/3", 0.25], ["Br", "6h", 0.3829, 0.0858, 0.25]]}}, "values": {"formation_energy_eV_per_atom": -2.19, "energy_above_hull_meV_per_atom": 0, "band_gap_eV": 3.86, "gap_is_direct": true, "least_direct_gap_eV": 3.86, "density_g_per_cm3": 5.22, "volume_Å3_per_atom": 30.26, "magnetic_order_without_4f_moments": "none", "dimensions_of_bonding": 3, "is_polar": false, "nearest_neighbours_Å": {"Pr–Br": 3.07}, "neighbours": {"Pr": "9 Br (6 at 3.07 and 3 at 3.15 Å) [PrBr₉ tricapped trigonal prism]", "Br": "3 Pr (2 at 3.07 and 1 at 3.15 Å)"}, "lowest_mixture_of_other_formulas": [{"formula": "Pr2Br5", "space_group": "P2_1/m", "share_of_atoms": 0.583, "formation_energy_eV_per_atom": -2.112, "structure_is_from": "the Materials Project"}, {"formula": "PrBr4", "space_group": "P-1", "share_of_atoms": 0.417, "formation_energy_eV_per_atom": -1.704, "structure_is_from": "Alexandria"}], "energy_above_that_mixture_meV_per_atom": -248}, "measured": ["Measured at an unlisted temperature: a = 7.886 Å and c = 4.395 Å (Schmid et al., Journal of Applied Physics 61, 3426, 1987; COD 1539212). The relaxed volume is 2.2% larger. In the measured cell, the relaxed fractional coordinates put every atom within 0.01 Å of its measured place.", "The measured enthalpy of formation is −2.31 eV per atom, at 298 K, by solution calorimetry, taken here to be of the form with space group P6_3/m (Hurtgen et al., Journal of the Chemical Society, Dalton Transactions, 1980). Measured enthalpies take bromine as liquid, and the calculation as solid.", "The measured melting point is 966 K (quoted by Rycerz, thesis, 2004).", "A measured enthalpy of formation is usually for about 298 K, and from the elements in their standard states. It includes zero-point motion and the heat that the compound and its elements take up from 0 K, which a calculated formation energy leaves out.", "Measured: density 5.28 g/cm³ (hexagonal, 298 K).", "Measured: formation enthalpy -225 kcal/mol (298 K).", "Measured: formation enthalpy -891.4 kJ/mol (298 K).", "Measured: formation enthalpy -891.2 kJ/mol (298.15 K).", "Measured: volume 29.59 Å³/atom (diffraction)."], "notes_on_the_results": {"notes": ["Through its 9 Br, Pr shares faces with 2 Pr, and edges with 6 Pr.", "Only estimates put some other structures of this formula higher, so one may still be lower. They rest partly on a stored DFT result in VASP's r²SCAN, shifted by a fit to the scale of our DFT code's r²SCAN+rVV10, and partly on a structure that a learned potential relaxed, and DFT didn't. The nearest are in space groups Cmcm and C2/m, and are estimated to lie about 5 and 90 meV per atom higher.", "The relaxed crystal is itself among the listed phases, one from the Materials Project, and the Materials Project or the COD lists a sample in its space group.", "No moments survive from a start with parallel spins.", "The band gap is direct, at Γ."]}, "run_times": {"relaxation_and_ground_state": ["Our DFT code, r²SCAN+rVV10 single point, 2 runs (8 atoms): 10 s (225 k-points) and 12 s (54 k-points, spin-polarised) on 4 vCPUs (AMD EPYC).", "Our DFT code, r²SCAN+rVV10 relaxation (8 atoms, 54 k-points, 6 steps): 12 s on 4 vCPUs (AMD EPYC).", "Our DFT code, r²SCAN+rVV10 single point with band energies, 2 runs (8 atoms, 45 k-points): 7 s (bands at 10 k-points) and 13 s (bands at 52 k-points) on 4 vCPUs (AMD EPYC).", "Together these used 3.6 vCPU-minutes."]}}